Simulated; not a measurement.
{"material": "amorphous Ti₆₇Bi₃₃ oxide", "nominal_atomic_percent": {"Bi": 11.64, "O": 64.73, "Ti": 23.63}, "how_its_cells_were_made": "The learned potential PET-MAD-S 1.6 cooled 6 melts of about 102 atoms (starting temperature 3100 to 3700 K) at 68 to 82 K/ps, with its pressure corrected to DFT's, to 45% of their starting temperature, and then to 300 K in a few ps. VASP, in r²SCAN+rVV10 without spin, then relaxed each glass's atoms and volume at 0 K. Springs kept the hot anions from pairing. So fast a quench leaves more disorder than a real glass has, and the composition may really crystallise or unmix.", "cell": "Number 4 of 6. One cell's values scatter about the glass's.", "atoms_in_the_cell": {"Bi": 12, "O": 66, "Ti": 24}, "structure": {"method": "A learned potential's quench, last relaxed in r²SCAN+rVV10 by our DFT code.", "cubic_cell_side_angstrom": 11.07, "positions_angstrom": {"Bi": [[4.26, 1.73, 1.54], [7.45, 10.57, 6.73], [1.75, 0.54, 3.57], [4.23, 1.71, 5.58], [9.13, 10.28, 9.87], [0.99, 0.41, 7.14], [5.82, 4.87, 3.93], [6.28, 10.02, 3.34], [9.62, 4.6, 2.99], [8.41, 5.18, 6.94], [9.96, 8.27, 7.14], [3.9, 7.95, 1.73]], "O": [[4.6, 8.32, 7.43], [10.8, 10.05, 2.4], [3.05, 7.23, 5.23], [8.39, 6.36, 2.92], [5.97, 10.84, 8.2], [7.98, 3.92, 4.29], [3.76, 4.11, 4.21], [11.0, 2.33, 7.19], [1.99, 3.67, 10.39], [1.02, 9.75, 11.05], [10.54, 7.56, 0.89], [6.27, 0.98, 5.28], [10.07, 0.18, 8.17], [2.77, 5.68, 1.92], [2.58, 6.99, 8.61], [0.89, 4.28, 4.15], [10.43, 2.51, 10.64], [8.73, 7.1, 5.7], [6.36, 5.91, 0.62], [7.99, 1.07, 9.27], [2.04, 8.44, 2.8], [9.5, 6.51, 8.26], [3.6, 10.04, 0.92], [1.35, 9.89, 5.02], [4.58, 2.73, 10.33], [8.29, 9.31, 3.68], [5.02, 3.8, 1.55], [0.91, 7.44, 6.41], [4.72, 8.55, 3.71], [2.66, 9.48, 9.1], [6.33, 8.72, 1.48], [6.59, 2.04, 2.93], [1.6, 1.81, 5.31], [8.7, 3.31, 1.51], [2.34, 2.65, 2.33], [2.24, 1.32, 0.28], [3.83, 5.56, 10.47], [8.2, 9.19, 8.28], [10.84, 7.66, 3.89], [3.52, 3.09, 7.84], [4.17, 5.71, 7.21], [5.36, 7.88, 9.95], [9.02, 1.11, 4.13], [5.96, 6.54, 5.27], [6.16, 0.93, 0.32], [1.63, 4.72, 6.83], [2.12, 7.54, 0.31], [5.81, 5.17, 8.95], [3.56, 10.95, 6.73], [3.88, 0.66, 3.74], [5.86, 3.78, 5.83], [1.74, 1.08, 8.96], [10.08, 4.52, 5.9], [4.14, 0.45, 9.56], [9.2, 5.34, 10.91], [8.34, 2.12, 6.52], [8.38, 7.95, 10.57], [0.65, 6.18, 10.07], [6.06, 2.56, 8.17], [10.97, 1.72, 2.12], [6.17, 9.35, 5.54], [10.82, 8.48, 9.24], [8.97, 3.69, 8.68], [0.66, 4.42, 1.26], [7.06, 3.22, 10.74], [8.51, 0.51, 1.3]], "Ti": [[4.92, 7.92, 5.53], [7.36, 1.99, 1.31], [9.9, 6.86, 10.25], [4.24, 10.06, 8.09], [9.76, 0.45, 2.57], [4.5, 6.59, 8.95], [1.41, 8.18, 4.65], [0.81, 2.67, 0.68], [0.58, 3.63, 5.89], [9.01, 7.67, 3.96], [2.64, 10.71, 10.64], [9.29, 1.98, 8.0], [7.64, 2.14, 4.73], [2.95, 2.39, 9.42], [2.38, 4.31, 3.09], [8.93, 3.63, 10.57], [2.39, 6.35, 6.84], [5.46, 4.47, 11.0], [5.14, 4.02, 7.55], [1.94, 5.44, 0.16], [0.64, 8.71, 1.5], [6.72, 7.63, 0.14], [6.0, 1.35, 9.53], [1.49, 8.08, 9.74]]}}, "density": {"method": "The volume that VASP's r²SCAN+rVV10 gave after the learned potential's quench.", "known_error": "It was 4% from the measured density (root mean square) in 45 oxide glasses and dense films.", "g_per_cm3": 5.77}, "thermal_conductivity": {"method": "Calculated by the harmonic theory of Allen and Feldman, in r²SCAN+rVV10 without spin, by our plane-wave PAW DFT code. That relaxed the cell's atoms again at its volume, to 0.003 eV/Å, and found its force constants by perturbation theory, at 500 eV and Γ. They were interpolated to 4×4×4 wavevectors, with the long-ranged forces of the Born charges. A mode's diffusivity sums its couplings to the others by the heat flux, and we gave that sum's delta function a Gaussian's standard deviation of 1.1 meV, which is four spacings of the lower half of the modes. The modes have Bose–Einstein statistics, and the structure is frozen at every temperature. Anharmonicity, the long free paths of sound waves, any electrons' heat and a film's interfaces are left out.", "known_error": "It usually reads low, and it failed its check on films. For about 55 bulk oxide glasses at room temperature, it gave a median 0.8 of the measured value, and 0.65 to 1.1 for eight in ten. About a quarter of those were measured as diffusivities, which we multiplied by our own heat capacities. For 19 oxide and nitride films the median was 0.8 too, but that range was 0.5 to 1.6, and it predicted the changes between one laboratory's films no better than assuming none. In–Zn and In–Ga–Zn oxides read 0.45 to 0.75, and no oxide of Hf or Zr could be checked. Other temperatures are nearly unchecked, and the cold values can be much lower still, as Si₃N₄'s was at 100 K.", "at_300_k_w_per_m_k": 0.857, "along_x_y_and_z_at_300_k_w_per_m_k": [0.904, 0.818, 0.848], "by_temperature_w_per_m_k": {"100 K": 0.402, "150 K": 0.575, "200 K": 0.701, "250 K": 0.792, "300 K": 0.857, "400 K": 0.938, "500 K": 0.985, "600 K": 1.01}}, "dielectric_response": {"method": "Perturbation theory in r²SCAN+rVV10 by our DFT code, on a shifted 2×2×2 mesh, with the ions' part from the harmonic modes at Γ. One soft mode can dominate that part in a cell.", "known_error": "These weren't themselves checked against measurements. In 356 oxide cells both constants were a median 2% above those of a method in VASP, whose static constant erred by about 25% against measured oxides. That one was 1.6 to 1.8 times too high for five of nine films with much La or Zr, and only 0.4 to 0.6 of the four highest measured constants, those of Nb₂O₅, SrTa₂O₆, LaLuO₃ and a bismuth borate.", "electronic_dielectric_constant": 5.4, "static_dielectric_constant": 28.5, "mean_born_charges_e": {"Bi": 4.47, "O": -2.68, "Ti": 5.13}}, "run_times": ["r²SCAN+rVV10 relaxation, perturbation theory with a field and Allen–Feldman sums in our DFT code (102 atoms): 627 s on 16 vCPUs (AMD EPYC)."]}